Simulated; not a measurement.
{"formula": "ZnCrRhO4", "space_group": "Imma", "property": "electric field gradients and quadrupole couplings", "method": {"name": "r²SCAN+U (U = 1 eV on Cr)", "program": "dft", "known_error": "In our tests on 74 crystals, none a known magnet or with a U, 83 quadrupole couplings lay typically 10% from the measured ones, but small ones can be far off, and in four salts with nearly degenerate d orbitals Fe's Mössbauer splittings were mostly 1.6 to 3 times too large."}, "notes": ["The gradients are for atoms at rest. Vzz is the tensor's principal value of largest size. A coupling is the size of eQVzz/h, for the isotope's tabulated quadrupole moment Q (Stone, IAEA, INDC(NDS)-0833, 2021). A site's number counts its element's sites in the structure's order.", "The gradients are those of the magnetic state, whose order, uneven filling of the orbitals or slight distortion can give a site a gradient or an asymmetry that the structure's symmetry forbids. Where it makes a site's atoms differ, the largest is given. An NQR line leaves out the hyperfine field of that order, which would split it.", "The remaining notes are on the crystal's structure and ground state.", "In our tests on oxides, the gap in r²SCAN with a U missed measured ones by 0.5 eV on average, and was about as often too wide as too narrow.", "r²SCAN+U can choose the wrong magnetic order, or give one to a crystal that really has none."], "caution": "Some of these results are doubtful; see the notes after them.", "structure": {"cell": {"a": 5.887, "b": 6.036, "c": 8.395}, "sites": [["Zn", "4e", 0, 0.25, 0.6299], ["Cr", "4c", 0.25, 0.25, 0.25], ["Rh", "4a", 0, 0, 0], ["O", "8h", 0, 0.0254, 0.2444], ["O", "8i", 0.2333, 0.25, 0.013]], "relaxed_in": "r²SCAN+U (U = 1 eV on Cr)", "starting_structure": "a calculated one from the Alexandria database"}, "values": {"sites": {"Zn": {"Vzz_1e21_V_per_m2": -0.98, "asymmetry": 0.31, "Vzz_axis": "along b", "isotope": "67Zn", "quadrupole_coupling_size_MHz": 2.88, "highest_NQR_line_MHz": 0.849}, "Cr": {"Vzz_1e21_V_per_m2": -0.79, "asymmetry": 0.24, "isotope": "53Cr", "quadrupole_coupling_size_MHz": 2.86, "highest_NQR_line_MHz": 1.44}, "Rh": {"Vzz_1e21_V_per_m2": -0.98, "asymmetry": 0.69}, "O1": {"Vzz_1e21_V_per_m2": 3.71, "asymmetry": 0.86, "isotope": "17O", "quadrupole_coupling_size_MHz": 2.3, "highest_NQR_line_MHz": 0.622}, "O2": {"Vzz_1e21_V_per_m2": -3.84, "asymmetry": 0.03, "isotope": "17O", "quadrupole_coupling_size_MHz": 2.38, "highest_NQR_line_MHz": 0.712}}}, "ground_state": {"method": "r²SCAN+U", "program": "dft", "energy_above_hull_meV_per_atom": 0, "magnetic_order": "antiferromagnetic"}, "notes_on_the_results": {"notes": ["Where the asymmetry is near 1, Vzz's sign and axis say little."]}, "run_times": {"this_property": ["r²SCAN+U single point with electric field gradients (28 atoms, 160 k-points, spin-polarised): 56 s on 16 vCPUs (Intel Xeon)."]}}